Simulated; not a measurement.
{"fragment": "SiH2I2", "formula": "SiH2I2", "covered_by": "I*, 13 in the cell, or 8.2 a nm²", "face": "MnP-type RhSi(011)", "about": "Part of a network of reactions for the thermal atomic layer deposition of RhSi on itself. The slab was cut from the crystal at rev-vdW-DF2's lattice (a = 5.570, b = 3.107, c = 6.393 Å), and is 7.0 Å thick, with its lowest 50% of atoms held and Si outermost. In rev-vdW-DF2 it had the lowest surface energy of 38 endings of 9 low-index faces that aren't polar, each in its smallest cell, at chemical potentials midway between those of the film's equilibria with its two neighbouring solids. In rev-vdW-DF2's tests of this slab with Cl, CO and an adatom, a finer k-mesh than the energies' moved an energy of adsorption by up to 0.02 eV (1.2%), and more held layers by 0.05 eV (3.8%), where the percentages are of those energies' mean size. The film is taken to be this form of the crystal, though it may grow in another, or be amorphous.", "method": "Plane-wave PAW DFT in our DFT code. rev-vdW-DF2 made the structures and vibrations, from starts that learned potentials proposed, and r²SCAN+rVV10, optB88-vdW and RPBE are single points on those structures. optB88-vdW is close kin to rev-vdW-DF2, so their agreement shows little. RPBE has no dispersion, so it binds large fragments too weakly, to the slab and to each other. A star marks what is adsorbed. Energies are electronic, with no zero-point energy unless they say so. PET-MAD ran with D3 dispersion. The slab is Rh48Si48, with its lowest 48 atoms held, in a cell of 1.58 nm² by 27.5 Å, with a dipole correction. Its k-mesh is 2×2 shifted for structures and 2×2 shifted for energies, which are extrapolated from a Gaussian smearing of 0.2 eV. Each energy had a search for lower electronic states. rev-vdW-DF2's also tested for a magnet, and the other methods have spin only where it found one. In a bond or a structure the slab's atoms are marked (s) and the layer's (l), and z is from the slab's highest atom under the layer alone. Atoms count as bonded within 1.22 times the sum of their covalent radii plus 0.1 Å, and hollows of different stacking aren't told apart. Wavenumbers are with the slab held still, so by the reduced mass the stretch of a bond to one of its atoms is too low, by up to about half where that atom is much the lighter. The layer is held still too, so the stretch of a heavy atom's bond to one of its light atoms can be several times too low. The layer's copies are spectators, and whatever the equation names is added to them. Every structure has that same count, which stay whole on the slab but are arranged anew, and its energy is taken against the layer alone, as its own search arranged it, which needn't be the lowest way. What is added can squeeze the spectators into the rest of a small cell, which can cost more than on a wide face at this coverage. Only a metal atom that is added, bare or in a complex, may bond to spectators, and not if one of its ligands is their like. Any other bond to one counts as another species, and so as another step. Whether such a layer would form, or last at a process's temperature, isn't tested here.", "the_layer_alone_in_rev-vdW-DF2": {"copies_by_their_bonds": {"I to 1 Si": 6, "I to 2 Rh and 1 Si": 4, "I to 2 Rh": 3}}, "known_errors": ["Against 9 binding energies of H, O and small molecules on Ru, Rh and Ir, derived from measurements, the mean absolute error was 0.33 eV (29% of the mean size) in rev-vdW-DF2, 0.49 (43%) in r²SCAN+rVV10, 0.33 (29%) in optB88-vdW and 0.29 (25%) in RPBE. In rev-vdW-DF2, all of them were too strong. RPBE's error is mostly that of NH₃ and two alkanes, which it binds too weakly or not at all. In rev-vdW-DF2, 7 differences between them of over 0.2 eV (0.61 on average) were 25% off, and 100% had the right sign. So rev-vdW-DF2 missed our pass mark (0.2 eV and 25%, with differences under 50% off and 85% right in sign). Trends between faces are barely tested. No measured case had a halogen, a precursor or a large ligand, or was on Mo or a compound.", "That check is of clean faces. Among spectators only two values were checked, water's binding among O on Ru and CO's barrier to burning among O on Rh (with 0.44 of a layer, against the measured 0.5), and the mean absolute error was 0.18 eV (20% of the mean size) in rev-vdW-DF2, 0.33 (37%) in r²SCAN+rVV10, 0.18 (21%) in optB88-vdW and 0.27 (30%) in RPBE. These are too few for a pass.", "A lower arrangement may exist. A fragment that is no step's reactant has seldom had such a start.", "Of 161 random states and tops on covered faces, a search twice as long from another seed found one lower by over 0.1 eV for 29 (18%), by 1.12 eV at most, and only a higher one for 25. It found one for 1 of the 2 that had none.", "In 14 random cases with no spin in the narrower cells, VASP's r²SCAN+rVV10 gave the saddles' heights over their two ends within 0.008 eV of this program's on average (1.0% of their mean size), and 0.04 eV at worst."], "search": "The learned potential PET-MAD relaxed 56 starts, and then 32 changes to the lowest. The starts brought the free molecule down onto the layer or into a hole in it, or took its poses from the clean face, so a lower form may lie behind a barrier. Some were set aside, as two spectators came within bonding distance (8 starts); it bonded to a spectator (2 starts). Another learned potential relaxed the lowest again. DFT relaxed 4 of the proposed structures.", "reaction": "SiH2I2(g) → SiH2I2*", "its_energy_eV": {"covered": {"rev-vdW-DF2": -0.53, "r²SCAN+rVV10": -0.58, "optB88-vdW": -0.67, "RPBE": 0.25, "range": "0.92 eV, 181% of their mean size (0.14 eV without RPBE)", "signs": "differ, but only by RPBE's"}, "clean": {"rev-vdW-DF2": -0.77, "r²SCAN+rVV10": -0.83, "optB88-vdW": -0.83, "RPBE": 0.29}}, "rise_from_the_clean_face_eV": {"rev-vdW-DF2": 0.24, "r²SCAN+rVV10": 0.25, "optB88-vdW": 0.16, "RPBE": -0.03, "range": "0.28 eV, 165% of their mean size (0.09 eV without RPBE)", "signs": "too near zero to tell"}, "in_rev-vdW-DF2": {"bonded": "it lies clear of the slab", "bonded_on_the_clean_face": "I to 1 Rh", "bonds_to_the_slab_Å": "none, and the nearest contact is 5.08 Å", "own_bonds_Å": {"I1–Si2": 2.46, "Si2–H3": 1.49, "Si2–H4": 1.49, "Si2–I5": 2.46}, "bader_charge_e": 0.02, "bader_charges_e": {"I1": -0.5, "Si2": 2.27, "H3": -0.62, "H4": -0.62, "I5": -0.5}, "work_function_eV": {"the_layer_alone": 5.02, "with_it": 4.85}, "wavenumbers_cm-1": "13 17 18 28 32 58 81 308 371 475 637 753 897 2173 2195", "to_the_nearest_spectators_Å": ["I1–I(l) 4.00", "I5–I(l) 4.04", "I1–I(l) 4.19"], "structure_Å": "I1 0.00 0.00 4.70; Si2 0.88 1.99 5.85; H3 2.36 1.99 5.69; H4 0.48 1.91 7.27; I5 0.00 4.09 4.92; I(l) -0.01 2.03 1.25; I(l) 1.24 5.42 1.31; I(l) -2.33 -0.60 1.27"}, "notes": ["SiH2I2* is bound differently on the clean face (I to 1 Rh), so the two faces' values are of unlike states."], "doubts": ["Some of these results are doubtful; see the notes after them."], "notes_on_the_results": {"doubts": ["In rev-vdW-DF2 1 of 5 starts of SiH2I2* on the clean face didn't stay as they were. The lowest of those became SiHI2* + H*, 0.65 eV below the given state, which may be short-lived.", "On PET-MAD 15 of 112 starts of SiH2I2* on the clean face broke up, so it may split as it lands. Its state is only the lowest that stayed whole."]}, "run_times": ["a search for a fragment's layers with the learned potential PET-MAD (116 atoms): 2,621 s on 16 vCPUs (AMD EPYC).", "anneals by molecular dynamics, and relaxations with a learned potential, and not DFT (109 atoms): 103 s on one shared H100.", "relaxations with a learned potential, and not DFT, 2 runs (109 to 114 atoms): 1 to 2 s each on one shared H100.", "rev-vdW-DF2 relaxation of a slab in our DFT code, 9 runs (109 to 114 atoms): 72 to 325 s each on 16 vCPUs (AMD EPYC, Intel Xeon).", "rev-vdW-DF2 single point on a slab in our DFT code, with a search for lower electronic states, 4 runs (109 to 114 atoms): 129 to 674 s each on 16 vCPUs (AMD EPYC, Intel Xeon).", "a search for a fragment's poses with the learned potential PET-MAD (101 atoms): 701 s on 16 vCPUs (AMD EPYC).", "a search for a fragment's poses among spectators with the learned potential PET-MAD (114 atoms): 351 s on 16 vCPUs (AMD EPYC).", "r²SCAN+rVV10 single point on a slab in our DFT code, with a search for lower electronic states, 2 runs (109 to 114 atoms): 273 to 323 s each on 16 vCPUs (AMD EPYC, Intel Xeon).", "optB88-vdW single point on a slab in our DFT code, with a search for lower electronic states, 2 runs (109 to 114 atoms): 52 to 74 s each on 16 vCPUs (AMD EPYC, Intel Xeon).", "RPBE single point on a slab in our DFT code, with a search for lower electronic states, 2 runs (109 to 114 atoms): 83 to 122 s each on 16 vCPUs (Intel Xeon).", "rev-vdW-DF2 force constants of an adsorbate by finite differences in our DFT code (114 atoms): 598 s on 16 vCPUs (AMD EPYC)."]}